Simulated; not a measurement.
{"material": "AlN with Mg on 16.7% of the cation sites and Ta on 8.33% of the cation sites, as a (0001) film at -1% biaxial strain", "wanted": "its permittivity, stiffness and piezoelectric constants", "series": ["AlN with 8 Mg on cation sites and 4 Ta on cation sites, in a cell of 48 formula units, as a film: the strain changes", "AlN with 2n Mg on cation sites and n Ta on cation sites, in a cell of 48 formula units, as a film at -1% strain: the number n changes"], "method": "Plane-wave PAW DFT in our DFT code, at 0 K, in a neutral periodic cell of 48 formula units, Al36Mg8Ta4N48, with a smooth cutoff centred at 570 eV (510 in HSE06). Structures were searched with the learned potential PET-MAD, and relaxed on the forces of r²SCAN+rVV10. The cations are in one fixed quasi-random arrangement. The film is a bulk cell with no surfaces, whose plane is held at this strain from the same composition's stress-free wurtzite phase (positive is tensile). Its height is free. Values in r²SCAN, PBEsol and LDA are each relaxed again in that functional, on its own lattice. Gaps are between the last filled and the first empty level on four k-points that include Γ, after a search for lower electronic states, and HSE06's are on the r²SCAN+rVV10 structures. Optical permittivities and Born charges are by perturbation theory, on k-points that our DFT code refines. The ions' harmonic response, the stiffness and the Berry phases are by finite differences on the k-point (¼, ¼, ¼).", "definitions": "Permittivities are relative and at fixed strain, stiffnesses are at fixed field, and piezoelectric constants are the proper ones. All are those of one domain, with no part from moving walls, hopping defects or a change of phase. Axis 3 is c, from a cation to the anion that it bonds along c, and the tensors are averaged about it. d33f = e33/C33 and e31f = e31 − e33·C13/C33 are a clamped film's, kt² = e33²/(e33² + ε₀·ε33·C33), and the sound speed is the longitudinal one at open circuit. Stiffnesses are the slopes of the stress in the strained state, and C13 is that of σ3. The effective polar frequency is that at which one vibration with all the Born charges' strength would give the ions' part of the permittivity. The shifts are means along axis 3, for a field or a strain along it, and linearity is tested only there. Coordinations are Hoppe's effective ones.", "known_errors": ["Mean errors of r²SCAN+rVV10 against measurements at room temperature, with marks that were set beforehand: undoped wurtzites' stiffness, 5% on 15 values (mark 10%); undoped wurtzites' piezoelectric constants, 17% on 6 values (mark 20%); undoped wurtzites' static permittivity, 8% on 5 values (mark 15%); AlScN's stiffness, 5% on 14 values (mark 10%) and 8% on 6 changes with doping (mark 50%); AlScN's piezoelectric constants e, 10% on 11 values (mark 20%) and 22% on 2 changes with doping (mark 50%); AlScN's piezoelectric constants d, 13% on 7 values (mark 30%); d33 in wurtzite alloys other than AlScN, 57% on 4 values (mark 30%), which misses; their gain in d33, 37% on 6 changes with doping (mark 50%); AlN alloys' coupling, 36% on 7 values (mark 30%) and 65% on 2 changes with doping (mark 50%), which misses; AlN alloys' sound speed, 6% on 5 values (mark 7%) and 20% on 3 changes with doping (mark 50%); AlN alloys' static permittivity, 19% on 8 values (mark 20%); wurtzites' optical permittivity, 12% on 11 values (mark 10%) and 37% on 5 changes with doping (mark 50%), which misses.", "For AlN and its alloys alone, the sizes were off by these amounts: static permittivity −35 to +15% (9 values); constants e −13 to +24% (14 values); constants d −22 to +28% (9 values); coupling −4 to +94% (7 values); stiffness −16 to +14% (19 values); optical permittivity −6 to −3% (3 values).", "Most alloys' measured values are films' or resonators', and laboratories differ by up to about half, so that error may not all be the method's. Strained films, GaN's piezoelectric constants and hosts other than AlN, GaN and ZnO weren't checked against measurements.", "Against denser k-meshes, in three alloys, the semilocal permittivities, stiffnesses and e33 moved by 0.2% at most, and the shears' e by under 2%.", "In 8 polar cells VASP, along our DFT code's patterns of shifts, differed on average by 12.6% in the ions' part of ε33, 1.2% in e33 and 0.3% in C33.", "In 12 nitride alloys, the standard deviation between two or three quasi-random arrangements was 0 to 8% in e33, 1 to 12% in d33f and 0 to 5% in ε33."], "phases": {"wurtzite": {"static_permittivity_33": {"r²SCAN+rVV10": 10.04, "r²SCAN": 10.06, "PBEsol": 10.79, "LDA": 10.55}, "static_permittivity_11": {"r²SCAN+rVV10": 8.34, "r²SCAN": 8.36, "PBEsol": 8.93, "LDA": 8.73}, "optical_permittivity_33": {"r²SCAN+rVV10": 4.81, "r²SCAN": 4.79, "PBEsol": 5.27, "LDA": 5.2}, "optical_permittivity_11": {"r²SCAN+rVV10": 4.55, "r²SCAN": 4.53, "PBEsol": 4.97, "LDA": 4.89}, "e33_C_per_m2": {"r²SCAN+rVV10": 1.57, "r²SCAN": 1.51, "PBEsol": 1.64, "LDA": 1.73}, "e31_C_per_m2": {"r²SCAN+rVV10": -0.62, "r²SCAN": -0.6, "PBEsol": -0.65, "LDA": -0.68}, "e15_C_per_m2": {"r²SCAN+rVV10": -0.35, "r²SCAN": -0.33, "PBEsol": -0.37, "LDA": -0.39}, "d33f_pm_per_V": {"r²SCAN+rVV10": 5.02, "r²SCAN": 4.83, "PBEsol": 5.71, "LDA": 5.79}, "e31f_C_per_m2": {"r²SCAN+rVV10": -1.2, "r²SCAN": -1.14, "PBEsol": -1.29, "LDA": -1.37}, "thickness_coupling_kt2_percent": {"r²SCAN+rVV10": 8.2, "r²SCAN": 7.6, "PBEsol": 8.9, "LDA": 9.7}, "C33_GPa": {"r²SCAN+rVV10": 313, "r²SCAN": 313, "PBEsol": 287, "LDA": 299}, "C11_GPa": {"r²SCAN+rVV10": 355, "r²SCAN": 354, "PBEsol": 329, "LDA": 344}, "C12_GPa": {"r²SCAN+rVV10": 146, "r²SCAN": 143, "PBEsol": 141, "LDA": 149}, "C13_GPa": {"r²SCAN+rVV10": 114, "r²SCAN": 112, "PBEsol": 112, "LDA": 120}, "C44_GPa": {"r²SCAN+rVV10": 99, "r²SCAN": 100, "PBEsol": 90, "LDA": 94}, "sound_speed_along_c_km_per_s": {"r²SCAN+rVV10": 9.14, "r²SCAN": 9.13, "PBEsol": 8.83, "LDA": 8.94}, "gap_eV": {"r²SCAN+rVV10": 2.23, "r²SCAN": 2.25, "PBEsol": 1.89, "LDA": 1.86, "HSE06": 3.06}, "lattice_constants_A": {"r²SCAN+rVV10": [3.148, 5.062], "r²SCAN": [3.152, 5.07], "PBEsol": [3.157, 5.071], "LDA": [3.132, 5.027]}, "what_explains_them_in_r²SCAN+rVV10": {"c_over_a": 1.608, "mean_u": 0.3812, "least_and_most_buckling_of_a_column_A": [0.42, 0.7], "volume_per_cation_site_A3": 21.72, "density_g_per_cm3": 4.08, "by_element": {"Al": {"coordination": 3.9, "bond_A": 1.886, "bader_charge_e": 2.5, "born_charge_11_33_e": [2.59, 2.71], "shift_against_N_pm_per_MV_per_cm": 0.22, "shift_against_N_pm_per_percent_of_strain": 0.85}, "Mg": {"coordination": 3.9, "bond_A": 2.034, "bader_charge_e": 1.69, "born_charge_11_33_e": [1.82, 2.02], "shift_against_N_pm_per_MV_per_cm": 0.26, "shift_against_N_pm_per_percent_of_strain": 1.42}, "Ta": {"coordination": 3.9, "bond_A": 1.938, "bader_charge_e": 2.5, "born_charge_11_33_e": [3.69, 4.18], "shift_against_N_pm_per_MV_per_cm": 0.24, "shift_against_N_pm_per_percent_of_strain": 1.68}, "N": {"coordination": 3.9, "bond_A": 1.909, "bader_charge_e": -2.36, "born_charge_11_33_e": [-2.55, -2.72]}}, "mean_stress_in_the_plane_GPa": -4.0, "effective_polar_frequency_11_33_per_cm": [647, 584], "ions'_part_of_the_permittivity_33": {"linear": 5.23, "between fields of ±1 MV/cm": 5.23}, "with_the_ions_clamped": {"e33_C_per_m2": -0.5, "C33_GPa": 445}, "ions'_part_of_e33_C_per_m2": {"linear": 2.08, "between strains of ±0.5%": 2.08}}}}, "changes": {"from": "AlN with Mg on 16.7% of the cation sites and Ta on 8.33% of the cation sites, as a (0001) film at 0% biaxial strain", "the wurtzite phase's static permittivity along c": {"r²SCAN+rVV10": -0.29, "r²SCAN": -0.28, "PBEsol": -0.35, "LDA": -0.35, "methods_agree_on_the_sign": "yes"}, "the wurtzite phase's e33, in C/m²": {"r²SCAN+rVV10": -0.24, "r²SCAN": -0.24, "PBEsol": -0.26, "LDA": -0.27, "methods_agree_on_the_sign": "yes"}, "the wurtzite phase's d33 with its plane clamped, in pm/V": {"r²SCAN+rVV10": -1.36, "r²SCAN": -1.3, "PBEsol": -1.6, "LDA": -1.63, "methods_agree_on_the_sign": "yes"}, "the wurtzite phase's thickness coupling kt², in %": {"r²SCAN+rVV10": -3.0, "r²SCAN": -2.9, "PBEsol": -3.4, "LDA": -3.6, "methods_agree_on_the_sign": "yes"}, "the wurtzite phase's C33, in GPa": {"r²SCAN+rVV10": 28, "r²SCAN": 28, "PBEsol": 27, "LDA": 29, "methods_agree_on_the_sign": "yes"}}, "r²SCAN+rVV10_structure_of_the_wurtzite_phase": {"cell_A": [[9.444, 0.0, 0.0], [0.0, 10.905, 0.0], [0.0, 0.0, 10.124]], "fractional_positions": {"Al": "0.9995 0.0013 0.9968; 0.1611 0.2503 0.0000; 0.9970 0.1649 0.2467; 0.1571 0.4113 0.2512; 0.9976 0.0017 0.4999; 0.1586 0.2527 0.4923; 0.9922 0.1668 0.7519; 0.1563 0.4177 0.7554; 0.9973 0.4998 0.0001; 0.0017 0.6616 0.2546; 0.1631 0.9251 0.2563; 0.9958 0.4961 0.5022; 0.1566 0.7548 0.4981; 0.9920 0.6629 0.7514; 0.1588 0.9220 0.7560; 0.3322 0.1694 0.2583; 0.5031 0.4075 0.2549; 0.5052 0.2496 0.4904; 0.3333 0.4916 0.9997; 0.5061 0.7530 0.9900; 0.5025 0.9303 0.2578; 0.5061 0.7546 0.5009; 0.5071 0.9192 0.7525; 0.8305 0.2470 0.9984; 0.6697 0.1633 0.2517; 0.6711 0.9994 0.4993; 0.8337 0.2500 0.4994; 0.6741 0.1643 0.7499; 0.8339 0.4155 0.7507; 0.6676 0.4984 0.9937; 0.8399 0.7520 0.9901; 0.8363 0.9247 0.2523; 0.6725 0.4928 0.5071; 0.8392 0.7540 0.5034; 0.6770 0.6652 0.7533; 0.8356 0.9186 0.7522", "Mg": "0.1553 0.7553 0.9972; 0.3331 0.9997 0.0018; 0.5060 0.2503 0.0031; 0.3324 0.9986 0.4889; 0.5072 0.4149 0.7557; 0.3312 0.4902 0.4978; 0.6695 0.0004 0.9976; 0.8387 0.4098 0.2499", "Ta": "0.3311 0.1665 0.7393; 0.3300 0.6672 0.2502; 0.3322 0.6683 0.7535; 0.6719 0.6695 0.2461", "N": "0.0007 0.9997 0.1883; 0.1657 0.2482 0.1886; 0.9974 0.1648 0.4368; 0.1510 0.4136 0.4345; 0.9983 0.0037 0.6874; 0.1559 0.2552 0.6853; 0.9994 0.1690 0.9384; 0.1640 0.4166 0.9423; 0.0104 0.5070 0.1852; 0.1634 0.7530 0.2033; 0.9974 0.6639 0.4423; 0.1508 0.9121 0.4397; 0.9991 0.5003 0.6912; 0.1595 0.7518 0.6899; 0.9895 0.6577 0.9337; 0.1564 0.9241 0.9344; 0.3324 0.0019 0.2108; 0.5006 0.2455 0.2066; 0.3296 0.1812 0.4463; 0.5145 0.4154 0.4393; 0.3332 0.9919 0.6966; 0.5063 0.2402 0.6810; 0.3227 0.1772 0.9255; 0.5005 0.4278 0.9535; 0.3313 0.4953 0.1963; 0.4987 0.7572 0.1857; 0.3338 0.6781 0.4410; 0.5146 0.9098 0.4403; 0.3193 0.5041 0.7004; 0.5078 0.7470 0.6876; 0.3399 0.6607 0.9455; 0.5000 0.9058 0.9310; 0.6687 0.9972 0.2018; 0.8326 0.2371 0.1846; 0.6710 0.1638 0.4419; 0.8335 0.4154 0.4507; 0.6703 0.9978 0.6878; 0.8346 0.2512 0.6876; 0.6765 0.1711 0.9283; 0.8338 0.4158 0.9421; 0.6580 0.5061 0.1876; 0.8430 0.7522 0.1880; 0.6701 0.6652 0.4389; 0.8356 0.9147 0.4403; 0.6789 0.5076 0.6909; 0.8342 0.7525 0.6887; 0.6709 0.6676 0.9446; 0.8452 0.9109 0.9355"}}, "run_times": ["one phase's search with PET-MAD, and its r²SCAN+rVV10 relaxations in our DFT code, 2 runs (96 atoms): 186 to 250 s each on 8 vCPUs (AMD EPYC).", "one phase's r²SCAN+rVV10 relaxations in our DFT code as a clamped film, with starts and steps from PET-MAD (96 atoms): 165 s on 8 vCPUs (Intel Xeon).", "r²SCAN+rVV10 relaxations and responses to fields and strains, for 1 phase, in our DFT code (96 atoms): 969 s on 16 vCPUs (Intel Xeon).", "the phases relaxed again in r²SCAN, in our DFT code, with steps from PET-MAD (96 atoms): 78 s on 8 vCPUs (Intel Xeon).", "r²SCAN relaxations and responses to fields and strains, for 1 phase, in our DFT code (96 atoms): 592 s on 16 vCPUs (Intel Xeon).", "the phases relaxed again in PBEsol, in our DFT code, with steps from PET-MAD (96 atoms): 81 s on 8 vCPUs (Intel Xeon).", "PBEsol relaxations and responses to fields and strains, for 1 phase, in our DFT code (96 atoms): 617 s on 16 vCPUs (Intel Xeon).", "the phases relaxed again in LDA, in our DFT code, with steps from PET-MAD (96 atoms): 113 s on 8 vCPUs (Intel Xeon).", "LDA relaxations and responses to fields and strains, for 1 phase, in our DFT code (96 atoms): 503 s on 16 vCPUs (Intel Xeon).", "HSE06 single points in our DFT code, with a search for lower electronic states (96 atoms): 197 s on 16 vCPUs (AMD EPYC)."]}